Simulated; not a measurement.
{"formula": "BiAlS3", "space_group": "Ama2", "property": "one free layer's structure and bands, and the energy to peel it off the crystal", "method": {"name": "r²SCAN+rVV10, with HSE06 for the gap that is marked so", "program": "dft", "known_error": "In our tests its exfoliation energies lay within the wide scatter of measurements for three crystals and 35% under the one measurement for a fourth, the gaps of 11 monolayers were on average a fifth narrower than tunnelling spectra give on a substrate (which itself narrows them), and the ionisation energies of three dichalcogenides were within 0.15 eV of the usual values on a substrate, so that with the narrow gaps their affinities came out 0.4 to 0.6 eV too large, while wide-gap BN's ionisation energy was 1.5 eV too small. Those tests were all without HSE06."}, "notes": ["X lies along the layer's a, and Y along its b.", "The layer's other figures leave out spin–orbit coupling.", "The shortest contact between the crystal's layers is S–S.", "The layer was relaxed with about 14 Å of vacuum between its images, keeping its symmetry, and wasn't tested for distortions or unstable vibrations. Its cell is converged to about 0.3% by its stress, with any steps made between relaxations in fixed cells.", "The space group and the ground state are the bulk crystal's, as are the sizes of the errors in the later notes, though their warnings about the method hold for the layer too.", "The remaining notes are on the crystal's structure and ground state.", "Without spin–orbit coupling, the gap in r²SCAN+rVV10 of a compound of Pb, Bi or Po can be far wider than the real one, as it is in PbTe and Bi₂Te₃.", "With spin–orbit coupling a gap in r²SCAN+rVV10 is usually too narrow, so it needn't be nearer the real one than the gap without."], "caution": "Some of these results are doubtful; see the notes after them.", "values": {"exfoliation_energy_meV_per_Å2": 11.9, "exfoliation_energy_meV_per_atom": 29, "exfoliation_energy_from_a_better_stacking_meV_per_Å2": 15.3, "layer_band_gap_eV": 2.54, "layer_gap_is_direct": false, "layer_least_direct_gap_eV": 2.79, "layer_valence_top_at": "a point 0.4 of the way from Γ to X", "layer_conduction_bottom_at": "Γ", "layer_band_gap_hse06_eV": 2.92, "layer_band_gap_with_spin_orbit_eV": 1.84, "layer_ionisation_energy_eV": 6.5, "layer_electron_affinity_eV": 3.96, "layer_magnetic_order": "none", "layer_thickness_between_outermost_nuclei_Å": 7.67, "layer_strain_when_freed_percent": {"least": -0.4, "greatest": 0.6}, "layer_spacing_in_the_crystal_Å": 10.66, "shortest_contact_between_layers_Å": 3.6}, "structure": {"free_layer": {"layer_group_in_its_standard_setting": "pm2_1n", "cell": {"a": 3.855, "b": 6.257, "gamma": 90.0}, "columns": ["element", "x", "y", "height_Å"], "atoms": [["Bi", 0.5, 0.5295, -1.84], ["Bi", 0.0, 0.0295, 1.84], ["Al", 0.0, 0.9718, -2.906], ["Al", 0.5, 0.4718, 2.906], ["S", 0.5, 0.8239, -3.834], ["S", 0.0, 0.3199, -3.303], ["S", 0.0, 0.8225, -0.853], ["S", 0.5, 0.3225, 0.853], ["S", 0.5, 0.8199, 3.303], ["S", 0.0, 0.3239, 3.834]], "relaxed_in": "r²SCAN+rVV10"}, "bulk_crystal": {"cell": {"a": 3.872, "b": 21.323, "c": 6.219}, "sites": [["Bi", "4b", 0.25, 0.1634, 0], ["Al", "4b", 0.25, 0.3862, 0.0546], ["S", "4b", 0.25, 0.0711, 0.7024], ["S", "4b", 0.25, 0.29, 0.2064], ["S", "4b", 0.25, 0.4066, 0.7055]], "relaxed_in": "r²SCAN+rVV10", "starting_structure": "a calculated one from the Alexandria database"}}, "ground_state": {"method": "r²SCAN+rVV10", "program": "dft", "energy_above_hull_meV_per_atom": 50, "magnetic_order": "none"}, "notes_on_the_results": {"notes": ["By an estimate from runs of rigid layers, the crystal would gain 3.4 meV/Å² by sliding its layers to another stacking.", "Where the edges lie is less sure than the gap, since other valleys may come close.", "In HSE06, by the DFT code, at the same positions and without spin–orbit coupling, the layer's gap is 2.92 eV, indirect by 0.28 eV. The crystal's gap in HSE06 is 2.66 eV.", "In the DFT code's r²SCAN+rVV10, the layer's gap is 1.84 eV with spin–orbit coupling and 2.54 eV without.", "The remaining notes are on the crystal's structure and ground state.", "Learned potentials relaxed some other structures of this formula and put them higher, and DFT didn't calculate them, so one may still be lower."]}, "run_times": {"this_property": ["r²SCAN+rVV10 single point, 29 runs (10 atoms): from 7 s (18 k-points, cell with vacuum) to 14 s (72 k-points) on 4 vCPUs (AMD EPYC), summing to 5.5 min.", "r²SCAN+rVV10 relaxation in a fixed cell, 4 runs (10 atoms, 24 k-points, cell with vacuum): from 18 s (5 steps) to 22 s (7 steps) on 4 vCPUs (AMD EPYC), summing to 83 s.", "r²SCAN+rVV10 single point with band energies, 5 runs (10 atoms): from 7 s (18 k-points, bands at 38 k-points) to 14 s (18 k-points, bands at 54 k-points) on 16 vCPUs (AMD EPYC), summing to 55 s.", "r²SCAN+rVV10 single point with band energies (10 atoms, 18 k-points, bands at 26 k-points): 14 s on 4 vCPUs (AMD EPYC).", "HSE06 single point with band energies, 2 runs (10 atoms): 19 s (48 k-points, bands at 4 k-points) and 25 s (18 k-points, bands at 5 k-points) on 16 vCPUs (AMD EPYC).", "r²SCAN+rVV10+SOC single point with band energies, 2 runs (10 atoms, 18 k-points, cell with vacuum): 11 s (bands at 16 k-points) and 17 s (with a search for the band edges over many further k-points) on 16 vCPUs (AMD EPYC).", "Together these used 63 vCPU-minutes."]}}